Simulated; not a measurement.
{"formula": "La3InN", "space_group": "Pm-3m", "property": "surface energy and work function", "of": {"face": "(1 1 0)", "termination": "half a plane of La, with LaInN at 1.81 Å beneath it as cut"}, "method": {"name": "r²SCAN+rVV10 on a slab", "program": "dft", "known_error": "In our r²SCAN tests, work functions were 0.2 eV too low on average and up to 0.7 (37 faces of 16 crystals), and five elements' mean surface energies within 21% of measurement; compounds' are untested."}, "notes": ["The surface stress is rough: in our test on one face of a metal, it went from 0.8 to 1.9 N/m with the mesh and the thickness.", "The cut leaves half of one plane on each side, and a face that ends in a whole plane can have very different values.", "The cut breaks 21.6 La–La (3.62 Å), 16.2 La–In (3.62 Å) and 5.4 La–N (2.56 Å) bonds per nm², for the two new faces together.", "The slab is bare and stoichiometric. A learned potential (PET-OMat) chose its cut and starting positions, from which r²SCAN+rVV10 relaxed it. A reconstruction may have been missed, and no other thickness was tried."], "structure": {"cell": {"a": 5.118}, "sites": [["La", "3c", 0, 0.5, 0.5], ["In", "1a", 0, 0, 0], ["N", "1b", 0.5, 0.5, 0.5]], "relaxed_in": "r²SCAN+rVV10", "starting_structure": "a measured one from the Crystallography Open Database", "slab": {"atoms": 20, "thickness_A": 14.5, "surface_cell": {"a": 5.12, "b": 7.24, "gamma": 90.0}}}, "values": {"surface_energy_J_per_m2": 1.18, "work_function_eV": 2.35, "tensile_surface_stress_averaged_over_directions_N_per_m": 1.3, "outer_atoms_move_out_from_slab_middle_A": {"La": -0.34}}, "ground_state": {"method": "r²SCAN+rVV10", "program": "dft", "energy_above_hull_meV_per_atom": 0, "magnetic_order": "none"}, "run_times": {"this_property": ["The learned potential PET-OMat, first guess at the structure, which DFT may not use (5 atoms): 9 s on 4 vCPUs (AMD EPYC).", "The learned potential PET-OMat, screening and relaxations of candidate slabs, 3 runs (at most 112 atoms): from 33 s (1 face) to 77 s (7 faces) on 16 vCPUs, summing to 2.5 min.", "r²SCAN+rVV10 relaxation in a fixed cell, 4 runs (cell with vacuum): from 23 s (15 atoms, 64 k-points, 5 steps) to 94 s (50 atoms, 15 k-points, 6 steps) on 16 vCPUs (AMD EPYC), summing to 3.8 min.", "r²SCAN+rVV10 single point, 5 runs: from 22 s (15 atoms, 121 k-points, cell with vacuum) to 1.7 min (50 atoms, 40 k-points, cell with vacuum) on 16 vCPUs (AMD EPYC), summing to 4.4 min.", "r²SCAN+rVV10 single point, 3 runs (5 atoms): from 17 s (1,573 k-points) to 40 s (1,584 k-points) on 4 vCPUs (AMD EPYC), summing to 79 s.", "Together these used 2.9 vCPU-hours.", "These runs were for 4 cuts of its faces together."]}}